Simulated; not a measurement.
{"formula": "Ca3Ni4As4", "space_group": "Pmmm", "property": "relaxed structure and formation energy", "method": {"name": "r²SCAN", "program": "dft", "known_error": "On magnetic metals in our tests, it missed measured formation enthalpies by 0.08 eV per atom and volumes by 2% on average. Its competing phases and elements may have used any of our builds. Put on one zero, their energies agreed within 0.13 meV per atom in nine of ten, but about one magnetic run in fifty ended in another state."}, "notes": ["A learned potential took the relaxation's first steps, and DFT finished it. No distortion of lower symmetry was looked for, except any that an order of spins or orbitals brings, so the crystal may be unstable against one.", "The hull is built from a list of measured and predicted phases of these elements, in the same method. Most of those were relaxed by a learned potential and then loosely by DFT, which in a few left the potential's cell as it was.", "In our tests the cohesive energies of 22 transition metals missed by 0.4 eV per atom on average, and a compound carries its elements' errors in proportion.", "The states at the Fermi level are averaged over about 0.1 eV.", "A label such as Ca1 counts that element's sites, in the structure's order.", "The formation energy is relative to fcc Ca, ferromagnetic fcc Ni and black As (not its usual form)."], "caution": "Some of these results are doubtful; see the notes after them.", "structure": {"cell": {"a": 4.003, "b": 4.003, "c": 12.101}, "sites": [["Ca", "1a", 0, 0, 0], ["Ca", "2r", 0, 0.5, 0.2983], ["Ni", "1c", 0, 0, 0.5], ["Ni", "1h", 0.5, 0.5, 0.5], ["Ni", "2s", 0.5, 0, 0.1921], ["As", "2s", 0.5, 0, 0.3821], ["As", "2t", 0.5, 0.5, 0.108]], "relaxed_in": "r²SCAN", "before_relaxation": {"source": "a calculated one from the Open Quantum Materials Database", "space_group": "Pmmm", "cell": {"a": 4.021, "b": 4.052, "c": 12.145}, "sites": [["Ca", "1a", 0, 0, 0], ["Ca", "2r", 0, 0.5, 0.2992], ["Ni", "1c", 0, 0, 0.5], ["Ni", "1h", 0.5, 0.5, 0.5], ["Ni", "2s", 0.5, 0, 0.1908], ["As", "2s", 0.5, 0, 0.382], ["As", "2t", 0.5, 0.5, 0.1076]]}}, "values": {"formation_energy_eV_per_atom": -0.797, "energy_above_hull_meV_per_atom": 34, "cohesive_energy_eV_per_atom": 4.1, "band_gap_eV": 0.0, "states_at_fermi_level_per_eV_per_atom": 0.5, "unenhanced_sommerfeld_coefficient_mJ_per_K2_per_mol_of_atoms": 1.17, "density_g_per_cm3": 5.61, "volume_Å3_per_atom": 17.63, "magnetic_order": "antiferromagnetic", "kind_of_order_is_decided_in_this_method": false, "net_moment_μB_per_formula_unit": 0.0, "dimensions_of_bonding": 3, "is_polar": false, "nearest_neighbours_Å": {"Ni–As": 2.25, "Ca–As": 3.01, "Ca–Ni": 3.07}, "neighbours": {"Ca1": "4 Ni at 3.07 Å and 8 As at 3.12 Å", "Ca2": "6 As (4 at 3.01 and 2 at 3.05 Å) and 8 Ni (4 at 3.11 and 4 at 3.16 Å) [CaAs₆ trigonal prism]", "Ni1 and Ni2": "4 As at 2.46 Å, 4 Ni at 2.83 Å and 4 Ca at 3.16 Å", "Ni3": "3 As (2 at 2.25 and 1 at 2.30 Å) and 6 Ca (2 at 3.07 and 4 at 3.11 Å) [NiAs₃ trigonal plane]", "As1": "5 Ni (1 at 2.30 and 4 at 2.46 Å) and 4 Ca at 3.01 Å", "As2": "2 Ni at 2.25 Å (126° apart), 1 As at 2.61 Å and 6 Ca (2 at 3.05 and 4 at 3.12 Å)"}, "lowest_mixture_of_other_formulas": [{"formula": "CaNi3As2", "space_group": "C2/m", "share_of_atoms": 0.727, "formation_energy_eV_per_atom": -0.635, "structure_is_from": "Alexandria"}, {"formula": "Ca5As4", "space_group": "Cmce", "share_of_atoms": 0.273, "formation_energy_eV_per_atom": -1.354, "structure_is_by_analogy": true}], "energy_above_that_mixture_meV_per_atom": 34}, "notes_on_the_results": {"notes": ["Through its 8 As, Ca1 shares faces with 4 Ca, edges with 8 Ca and 4 Ni, and corners with 8 Ca and 8 Ni. Through its 6 As, Ca2 shares faces with 2 Ca, edges with 4 Ca and 8 Ni, and corners with 8 Ca (Ca–As–Ca 138 to 141°) and 8 Ni. Through their 4 As, Ni1 and Ni2 each share edges with 4 Ca and 6 Ni, and corners with 8 Ca and 4 Ni (Ni–As–Ni 125°). Through its 3 As, Ni3 shares edges with 6 Ca, and corners with 4 Ca and 6 Ni (Ni–As–Ni 125 to 126°).", "Another structure of this formula, one from OQMD in space group Immm, lies 33 meV per atom below the crystal. That structure has a formation energy of −0.830 eV per atom and 17.7 Å³ per atom, and is listed with 11 atoms in its primitive cell. On its own mesh of k-points, that structure's gap is zero in r²SCAN.", "The magnetic order is undecided, since the lowest states are too close to rank with confidence. DFT often gives a metal weak moments that the real one lacks, so this one's may not be real."]}, "run_times": {"relaxation_and_ground_state": ["The learned potential PET-OMat, first guess at the structure, which DFT may not use (11 atoms): 8 s on 4 vCPUs (AMD EPYC).", "r²SCAN single point, 7 runs (11 atoms): from 14 s (168 k-points, light settings) to 27 s (192 k-points, spin-polarised, light settings) on 4 vCPUs (AMD EPYC), summing to 2.2 min.", "r²SCAN single point, 11 runs (spin-polarised): from 13 s to 55 s (both of those: 22 atoms, 84 k-points, light settings) on 16 vCPUs, summing to 5.5 min.", "r²SCAN relaxation, 2 runs (11 atoms, 196 k-points, 5 steps): 8 s and 15 s (spin-polarised) on 16 vCPUs (AMD EPYC).", "r²SCAN single point with band energies (22 atoms, 216 k-points, bands at 134 k-points, spin-polarised): 52 s on 16 vCPUs (AMD EPYC).", "Together these used 2.0 vCPU-hours."]}}